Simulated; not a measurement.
{"formula": "VMo2Si", "space_group": "Ama2", "property": "electric field gradients and quadrupole couplings", "method": {"name": "r²SCAN", "program": "dft", "known_error": "In our tests on 74 crystals, 83 quadrupole couplings of various elements lay typically 10% from the measured ones, and within 25% four times in five, though small ones can be far off."}, "notes": ["The gradients are for atoms at rest. Vzz is the tensor's principal value of largest size. A coupling is the size of eQVzz/h, for the isotope's tabulated quadrupole moment Q (Stone, IAEA, INDC(NDS)-0833, 2021). A site's number counts its element's sites in the structure's order."], "caution": "Some of these results are doubtful; see the notes after them.", "structure": {"cell": {"a": 4.867, "b": 6.769, "c": 6.769}, "sites": [["V", "4b", 0.25, 0.125, 0], ["Mo", "4a", 0, 0, 0.3762], ["Mo", "4b", 0.25, 0.3758, 0.251], ["Si", "4b", 0.25, 0.2558, 0.6257]], "relaxed_in": "r²SCAN", "starting_structure": "a calculated one from the Open Quantum Materials Database"}, "values": {"sites": {"V": {"Vzz_1e21_V_per_m2": -0.8, "asymmetry": 0.61, "Vzz_axis": "at 82° to its shortest bond (to Mo)", "isotope": "51V", "quadrupole_coupling_size_MHz": 1.0, "highest_NQR_line_MHz": 0.206}, "Mo1": {"Vzz_1e21_V_per_m2": 6.76, "asymmetry": 0.01, "isotope": "95Mo", "quadrupole_coupling_size_MHz": 3.59, "highest_NQR_line_MHz": 1.08}, "Mo2": {"Vzz_1e21_V_per_m2": 9.78, "asymmetry": 0.19, "isotope": "95Mo", "quadrupole_coupling_size_MHz": 5.2, "highest_NQR_line_MHz": 1.55}, "Si": {"Vzz_1e21_V_per_m2": 0.56, "asymmetry": 0.45}}}, "ground_state": {"method": "r²SCAN", "program": "dft", "energy_above_hull_meV_per_atom": 0, "magnetic_order": "none"}, "notes_on_the_results": {"notes": ["By Löwdin's projections, V's d orbitals hold 3.99 electrons, and dxy + dx²−y² − (dxz + dyz)/2 − dz² is −0.01, with z along the axis of Vzz. These counts move charge from anions to cations, so they compare only between sites with like neighbours, and to about 0.03 electron. A positive imbalance makes Vzz more positive, but uneven p orbitals, which aren't counted, often outweigh it.", "At Mo1, Mo2 and Si, a coarser mesh of k-points may change the gradient by up to a quarter, or by 0.04 × 10²¹ V/m² where it is small."]}, "run_times": {"this_property": ["r²SCAN single point with electric field gradients, 2 runs (8 atoms): 16 s (1,764 k-points) and 33 s (3,564 k-points) on 16 vCPUs (AMD EPYC).", "r²SCAN single point (8 atoms, 768 k-points): 44 s on 4 vCPUs (AMD EPYC).", "Together these used 16 vCPU-minutes."]}}